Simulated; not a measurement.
{"formula": "Ba2AgZn4Ge3", "space_group": "P-4m2", "property": "orbital make-up of the electronic states", "method": {"name": "r²SCAN, with Löwdin's projections of the states", "program": "our DFT code", "known_error": "In our tests on 61 crystals, our DFT code and VASP agreed within 0.05 eV on a centre and 1 point on a share nine times in ten, but another choice of orbitals often changes a share by 10 to 60% of itself, and typically moves a centre by 0.1 eV, or by 0.3 for an early metal's d and 0.7 for a metal's p."}, "notes": ["Our DFT code projects the states on free atoms' orbitals, made orthogonal by Löwdin's method, and our own script averages over energy, so counts and shares are approximate.", "A shell's centre is the mean energy of the middle 80% of its filled states, over all its element's atoms, and its marks are the means around their 10% and 90% points. Its count includes its share of the bonds, so a formally empty shell has one too.", "In our tests against measurement (in arXiv:1505.05245 and arXiv:2007.11150), r²SCAN put the d states of Zn and Cd 1.6 to 3.2 eV too high.", "Energies are from the Fermi level, and states are counted down to −12 eV, or −17 for Ba 5p, Zn 3d, Ge 4s and Ge 4p. A shell may have gaps between its marks, so its centre is a mean and needn't be a level. Weight in a distant band can pull a mark far out, and the centre too.", "Densities of states are of both spins, and are converged to about 5%, except beside narrow peaks and in dips. Those at the Fermi level are averaged over about 0.1 eV, so beside a steep edge they take in its tail.", "The rest of the states lies in shells that aren't named, such as most elements' outer s, or in no orbital, as between the atoms. Most metals' empty p shells aren't projected on, so their neighbours' counts and shares take in part of that weight.", "The empty d shell of Ba is projected on for the shares, and not for the counts.", "The d shell of Ba is wide enough to take in part of the neighbours' states, so its weight at the Fermi level can be too high.", "These states are calculated without spin–orbit coupling, which would split Ba 5p."], "structure": {"cell": {"a": 4.541, "c": 10.572}, "sites": [["Ba", "2g", 0, 0.5, 0.2554], ["Ag", "1a", 0, 0, 0], ["Zn", "1c", 0.5, 0.5, 0.5], ["Zn", "1d", 0, 0, 0.5], ["Zn", "2g", 0, 0.5, 0.8734], ["Ge", "1b", 0.5, 0.5, 0], ["Ge", "2g", 0, 0.5, 0.6296]], "relaxed_in": "r²SCAN", "starting_structure": "a calculated one from the Alexandria database"}, "values": {"filled_shells": {"Ba 5p": {"electrons_per_atom": 6.0, "centre_eV": -13.68, "lower_mark_eV": -13.9, "upper_mark_eV": -12.7}, "Ag 4d": {"electrons_per_atom": 9.9, "centre_eV": -5.28, "lower_mark_eV": -6.3, "upper_mark_eV": -4.4}, "Zn 3d": {"electrons_per_atom": 10.0, "centre_eV": -7.61, "lower_mark_eV": -7.8, "upper_mark_eV": -7.3}, "Ge 4s": {"electrons_per_atom": 1.7, "centre_eV": -8.46, "lower_mark_eV": -9.9, "upper_mark_eV": -3.8}, "Ge 4p": {"electrons_per_atom": 4.0, "centre_eV": -2.53, "lower_mark_eV": -6.0, "upper_mark_eV": -0.8}}, "states_at_the_fermi_level_per_eV_per_atom": 0.33, "mean_states_per_eV_per_atom_in_ranges_from_the_fermi_level": {"−1.5 to 0 eV": 0.35, "−0.3 to 0 eV": 0.23, "0 to 0.3 eV": 0.41, "0 to 1.5 eV": 0.27}, "shares_at_the_fermi_level_percent": {"Ba 5d": 35, "Ge 4p": 25, "Ge 4s": 1, "Zn 3d": 1, "Ag 4d": 1, "the rest": 37}, "states_at_the_fermi_level_per_eV_per_atom_of_its_element": {"Ba 5d": 0.57, "Ag 4d": 0.026, "Zn 3d": 0.008, "Ge 4s": 0.013, "Ge 4p": 0.27}}, "ground_state": {"method": "r²SCAN", "program": "our DFT code", "energy_above_hull_meV_per_atom": 28, "magnetic_order": "none"}, "notes_on_the_results": {"notes": ["Within 1.5 eV of the Fermi level the density of states, per eV and atom and averaged over about 0.1 eV, is highest (0.52) at −1.25 eV. Within 1.5 eV of the Fermi level it is lowest (0.16) at +1.15 eV."]}, "run_times": {"this_property": ["Our DFT code, r²SCAN single point with density of states, 2 runs (10 atoms, 256 k-points, 1,575-point k-mesh for the density of states): 29 to 43 s each on 16 vCPUs (AMD EPYC).", "Of these, the runs added for the analysis of the shells (methods run: r²SCAN) used 11 vCPU-minutes.", "Of these, the runs added for the analysis of the Fermi level (methods run: r²SCAN) used 7.7 vCPU-minutes.", "A calculation may also rest on runs that weren't added for it."]}}